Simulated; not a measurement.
{"formula": "SrZnF4", "space_group": "P2_1/c", "property": "spin–orbit splittings at the band edges", "method": {"name": "r²SCAN with spin–orbit coupling", "program": "dft", "known_error": "In our tests on 11 semiconductors with no atom heavier than tellurium, r²SCAN's split-off energies were typically 5% under the measured ones (in Carrier and Wei, arXiv:cond-mat/0403409), while its gaps are usually too narrow, and its spin splittings have had only one test against measurement (Sakano et al., arXiv:1205.3005)."}, "notes": ["The bands, and so the gap, were made self-consistent with spin–orbit coupling, with no atom moved.", "The crystal has an inversion, which with time reversal keeps every level twofold, so no band's spins are split.", "Coordinates of k are in the reciprocal axes of the conventional cell.", "The remaining notes are on the crystal's structure and ground state.", "The gap of a halide in r²SCAN is typically 25 to 35% too narrow, by our tests."], "values": {"r²SCAN_gap_without_the_coupling_eV": 5.23, "r²SCAN_gap_with_the_coupling_eV": 5.23, "valence_top_at": "near k = (0.5, 0.17, 0)", "conduction_bottom_at": "Γ", "valence_spin_splitting_meV": 0, "valence_spin_splitting_coefficient_α_eV_Å": 0, "conduction_spin_splitting_meV": 0, "conduction_spin_splitting_coefficient_α_eV_Å": 0}, "structure": {"cell": {"a": 7.609, "b": 5.563, "c": 7.981, "beta": 100.82}, "sites": [["Sr", "4e", 0.1692, 0.2307, 0.406], ["Zn", "4e", 0.3352, 0.7255, 0.1999], ["F", "4e", 0.11, 0.5076, 0.1624], ["F", "4e", 0.1568, 0.5081, 0.6364], ["F", "4e", 0.3285, 0.6637, 0.9452], ["F", "4e", 0.4357, 0.101, 0.789]], "relaxed_in": "r²SCAN", "starting_structure": "a calculated one from the Alexandria database"}, "ground_state": {"method": "r²SCAN", "program": "dft", "energy_above_hull_meV_per_atom": 16, "magnetic_order": "none"}, "notes_on_the_results": {"notes": ["Without the coupling, neither edge is a threefold level that lies clear of the other bands, so no split-off energy is given."]}, "run_times": {"this_property": ["r²SCAN+SOC single point with band energies (24 atoms, 32 k-points, with a search for the band edges over many further k-points): 31 s on 16 vCPUs (Intel Xeon)."]}}